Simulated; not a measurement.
{"formula": "Ca3TeSe2", "space_group": "P-3m1", "property": "spin–orbit splittings at the band edges", "method": {"name": "r²SCAN with spin–orbit coupling", "program": "dft", "known_error": "In our tests on 11 semiconductors with no atom heavier than tellurium, r²SCAN's split-off energies were typically 5% under the measured ones (in Carrier and Wei, arXiv:cond-mat/0403409), while its gaps are usually too narrow, and its spin splittings have had only one test against measurement (Sakano et al., arXiv:1205.3005)."}, "notes": ["The bands, and so the gap, were made self-consistent with spin–orbit coupling, with no atom moved.", "The crystal has an inversion, which with time reversal keeps every level twofold, so no band's spins are split.", "The remaining notes are on the crystal's structure and ground state.", "The gap in r²SCAN+rVV10 is typically 20 to 30% too narrow, by our tests.", "With spin–orbit coupling a gap in r²SCAN+rVV10 is usually too narrow, so it needn't be nearer the real one than the gap without."], "caution": "Some of these results are doubtful; see the notes after them.", "structure": {"cell": {"a": 4.276, "c": 10.509}, "sites": [["Ca", "1a", 0, 0, 0], ["Ca", "2d", "1/3", "2/3", 0.3185], ["Te", "1b", 0, 0, 0.5], ["Se", "2d", "1/3", "2/3", 0.8405]], "relaxed_in": "r²SCAN+rVV10", "starting_structure": "a calculated one from the Open Quantum Materials Database"}, "values": {"r²SCAN_gap_without_the_coupling_eV": 1.89, "r²SCAN_gap_with_the_coupling_eV": 1.65, "valence_top_at": "Γ", "conduction_bottom_at": "M", "valence_spin_splitting_meV": 0, "valence_spin_splitting_coefficient_α_eV_Å": 0, "conduction_spin_splitting_meV": 0, "conduction_spin_splitting_coefficient_α_eV_Å": 0}, "ground_state": {"method": "r²SCAN+rVV10", "program": "dft", "energy_above_hull_meV_per_atom": 18, "magnetic_order": "none"}, "notes_on_the_results": {"notes": ["Without the coupling, the valence edge at Γ has three levels within 416 meV. With it, the second pair of levels there lies 291 meV lower than the first, and the third 877 meV lower. The closest fit to one threefold level has a split-off energy of 637 meV. That doesn't count as a value, since levels so far apart may be unrelated, and fit by chance.", "Without the coupling, the conduction edge isn't a threefold level that lies clear of the other bands, so it gets no split-off energy."]}, "run_times": {"this_property": ["r²SCAN single point, 2 runs (6 atoms): 6 s (81 k-points) and 7 s (243 k-points) on 4 vCPUs (AMD EPYC).", "r²SCAN single point with band energies, 2 runs (6 atoms, 81 k-points): 7 s (bands at 11 k-points) and 8 s (bands at 58 k-points) on 4 vCPUs (AMD EPYC).", "r²SCAN+SOC single point with band energies (6 atoms, 81 k-points, with a search for the band edges over many further k-points): 10 s on 16 vCPUs (AMD EPYC).", "Together these used 4.5 vCPU-minutes."]}}